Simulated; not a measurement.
{"formula": "SrHfP2", "space_group": "R3m", "property": "Bader charges", "method": {"name": "r²SCAN, with Bader's analysis of the density", "program": "our DFT code", "known_error": "In our tests on over 100 crystals, our DFT code's and VASP's mean charges of an element differed by 0.01 e in the median, and by about 0.3 e at most, in perchlorates, where our DFT code's match a calculation with all the electrons."}, "notes": ["Sites are numbered by element in the order of the structure's list, and are given only where an element's atoms differ by 0.05 e or more.", "A Bader charge is not an oxidation state: in a salt it's usually smaller, and in an alloy it also counts how the atoms share the space.", "Our own script averages the atoms' charges, and gives any maximum of the density on a bond between two like atoms of a non-metal or metalloid to those atoms.", "Electrons between the atoms, as in an electride, count as an atom's unless the density has a maximum there.", "The values leave out spin–orbit coupling."], "structure": {"cell": {"a": 3.881, "c": 21.158}, "sites": [["Sr", "3a", 0, 0, 0], ["Hf", "3a", 0, 0, 0.1709], ["P", "3a", 0, 0, 0.5719], ["P", "3a", 0, 0, 0.7678]], "relaxed_in": "r²SCAN", "starting_structure": "a calculated one from the Alexandria database"}, "values": {"mean_charges_e": {"Sr": 1.39, "Hf": 1.98, "P": -1.69}, "charges_of_unlike_sites_e": {"P1": -1.71, "P2": -1.66}, "mean_basin_volumes_Å3": {"Sr": 19.3, "Hf": 13.7, "P": 29.5}}, "ground_state": {"method": "r²SCAN", "program": "our DFT code", "energy_above_hull_meV_per_atom": 79, "magnetic_order": "none"}, "notes_on_the_results": {"notes": ["The remaining notes are on the crystal's structure and ground state.", "The crystal lies 79 meV per atom above another structure of this formula, one from Alexandria in space group R-3m."]}, "run_times": {"this_property": ["Our DFT code, r²SCAN single point with Bader charges (4 atoms, 2,916 k-points): 46 s on 4 vCPUs (Intel Xeon)."]}}